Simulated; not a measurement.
{"formula": "BaN", "space_group": "C2/m", "property": "optical response and colour of a metal", "method": {"name": "r²SCAN+rVV10", "program": "dft", "known_error": "In our tests on 21 metals, its reflectance near 633 nm missed the measured one by 4 percentage points in the median, but by 19 to 28 in copper, TiN and AuAl₂, and in an earlier test by 38 in VN."}, "notes": ["The spectrum is that of independent particles, without local fields or spin–orbit coupling. The free electrons' damping isn't calculated, but taken as 0.1 eV. The transitions between bands are smeared by 0.1 eV, and their lifetimes, which would smooth peaks and dips, are left out.", "A reflectance is a flat surface's at normal incidence, and the colour is that of its mirror reflection in daylight. They and ε are means over polarisations. The film is free-standing and has that mean ε, and the sunlight is AM1.5G. The sphere is far smaller than the wavelength, and a value for a range is a mean over photon energy.", "These are the figures of the magnetic order that is given, and can change much with that order. The plasma energy and colour can be far off if the moments are false. Local fields would change ε most for light polarised perpendicular to its layers.", "The lowest plasmon is taken as the first energy at which ε₁ rises through zero with an ε₂ under 2, or under 5 if that zero is sharp. The strongest peak of energy loss can lie far higher. Over 8 eV ε₁ often grazes zero, so the plasmon can be many eV wide, and another zero could have counted. Its energy hasn't been tested against measurement."], "caution": "The crystal's structure or ground state is in some doubt; see the notes after the results.", "structure": {"cell": {"a": 7.99, "b": 4.017, "c": 8.07, "beta": 114.69}, "sites": [["Ba", "4i", 0.2268, 0, 0.2018], ["N", "4i", 0.4481, 0, 0.045]], "relaxed_in": "r²SCAN+rVV10", "starting_structure": "a calculated one from the Alexandria database"}, "values": {"unscreened_plasma_energy_of_free_electrons_eV": 2.59, "least_unscreened_plasma_energy_over_polarisations_eV": 1.09, "polarisation_of_plasmon_and_onset": "in the direction in which the crystal conducts best", "lowest_plasmon_eV": 12.08, "interband_onset_eV": null, "reflectance_percent": {"450 nm": 20, "550 nm": 22, "633 nm": 30, "650 nm": 31}, "permittivity_at_633_nm": {"ε1": 1.2, "ε2": 3.2}, "interband_ε2": {"0.5 eV": 25, "0.75 eV": 11, "1 eV": 6.9, "1.25 eV": 4.3, "1.5 eV": 3.2, "2 eV": 3.1, "3 eV": 2.9, "5 eV": 2.2}, "colour_CIELAB": {"L*": 55, "a*": 8, "b*": 7, "C*": 11}, "sunlight_absorbed_by_an_opaque_piece_percent": 63, "daylight_through_a_10_nm_film_percent": 71, "width_of_hyperbolic_range_eV": 0.76, "absorption_of_a_small_sphere_in_water_um2_per_um3": {"400 to 700 nm": 27, "700 to 1350 nm": 20}, "mean_interband_ε2_from_800_to_2500_nm": 8.8}, "ground_state": {"method": "r²SCAN+rVV10", "program": "dft", "energy_above_hull_meV_per_atom": 63, "magnetic_order": "ferromagnetic", "kind_of_order_is_decided_in_this_method": false}, "notes_on_the_results": {"notes": ["The free electrons' plasma energy is 2.59 eV (3.7 along a, 2.3 along b and 1.1 perpendicular to the ab plane). The plasmon is given for light polarised in the direction in which the crystal conducts best. That polarisation's ε₁ first rises through zero at 2.37 eV, but with an ε₂ of 2.0 that is too damped to count as a plasmon. With such a loss a zero counts only if its width is under a fifth of its energy, and this one's width is 1.01 eV. The lowest zero that is sharp, or has little loss, is the plasmon at 12.08 eV.", "Up to 8 eV, the mean ε₂ of the transitions between bands has a local peak of 3.2 at 6.0 eV. For light polarised in the direction in which the crystal conducts best, the ε₂ of the transitions between bands is already over 1 at 0.3 eV, the lowest energy that is looked at, so no onset is given. A clear window, in which it stays under 1 just above the plasmon, is looked for only where the plasmon lies under 5 eV.", "At 633 nm, by axis, ε is −2.1 + 2.2i at 5° from a, 0.81 + 3.1i along b and 4.7 + 4.3i nearly perpendicular to the ab plane. Depending on the polarisation, the reflectance runs from 20 to 48%, a contrast of 28 points.", "Between 0.5 and 5 eV, a small sphere of it in water absorbs with its most prominent peak at 1.84 eV, where its cross-section for each volume is 35 μm² per μm³ and ε is −2.7 + 2.5i for the polarisation that absorbs most. The sphere's plasmon needs ε₁ near −3.5 and a small ε₂.", "From 1.14 eV to 1.90 eV the crystal is hyperbolic: ε₁ is negative for one polarisation and positive for another, and in both larger in size than ε₂. The loss matters least at 1.48 eV, where ε is −6.0 + 3.4i at 3° from a and 4.8 + 3.9i nearly perpendicular to the ab plane. Its lower end is set by the positive ε₁, and just beyond it ε is 4.1 + 4.1i perpendicular to the ab plane. Its upper end is set by the negative ε₁, and just beyond it ε is −2.3 + 2.4i at 6° from a.", "The remaining notes are on the crystal's structure and ground state.", "The crystal's relaxation began in space group P-1 with 4 atoms in the primitive cell, and ended within 0.03 Å of the higher symmetry of space group C2/m.", "Another structure of this formula, one built by analogy with a form of SrN, in space group C2/m too but with its atoms arranged differently, lies 41 meV per atom below the crystal.", "The magnetic order is undecided, since no order with opposed spins was tried. DFT often gives a metal weak moments that the real one lacks, so this one's may not be real."]}, "run_times": {"this_property": ["r²SCAN+rVV10 single point with independent-particle optics (4 atoms, 2,016 k-points, 43 empty bands, k·p interpolation between the k-points, spin-polarised): 51 min on 32 vCPUs (Intel Xeon)."]}}